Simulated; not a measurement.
{"formula": "Pd6Au3Al", "space_group": "P2_1/m", "property": "band gap", "method": {"name": "HSE06, without phonons or spin–orbit coupling", "program": "dft", "known_error": "In our tests HSE06 closed several narrow gaps, of up to 0.3 eV, and an optical one of 0.75 eV. A zero can also be false where the real crystal has a lower symmetry."}, "structure": {"cell": {"a": 8.529, "b": 4.073, "c": 8.965, "beta": 94.15}, "sites": [["Pd", "2e", 0.0456, 0.25, 0.3899], ["Pd", "2e", 0.154, 0.25, 0.6908], ["Pd", "2e", 0.2151, 0.25, 0.9904], ["Pd", "2e", 0.4509, 0.25, 0.5991], ["Pd", "2e", 0.6578, 0.25, 0.1995], ["Pd", "2e", 0.8792, 0.25, 0.8265], ["Au", "2e", 0.3438, 0.25, 0.2898], ["Au", "2e", 0.5537, 0.25, 0.9034], ["Au", "2e", 0.7533, 0.25, 0.5076], ["Al", "2e", 0.9382, 0.25, 0.1202]], "relaxed_in": "r²SCAN", "starting_structure": "a calculated one from the Alexandria database"}, "values": {"band_gap_eV": 0.0, "band_gap_with_spin_orbit_eV": null}, "ground_state": {"method": "r²SCAN", "program": "dft", "energy_above_hull_meV_per_atom": 1, "band_gap_eV": 0.0, "band_gap_with_spin_orbit_eV": 0.0, "magnetic_order": "none"}, "notes_on_the_results": {"notes": ["HSE06 with spin–orbit coupling wasn't run, since so plain a metal would have no gap with it either."]}, "run_times": {"this_property": ["HSE06 single point with band energies (20 atoms, 72 k-points, bands at 15 k-points): 1.7 min on 16 vCPUs (Intel Xeon)."]}}